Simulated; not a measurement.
{"material": "amorphous SiO₂/largely crystalline HfO₂ with an oxide layer of W", "family": "dipole layers between amorphous silica and largely crystalline hafnia", "design": {"dopant": "W", "codopant": null, "share": 50}, "added_cations_1e14_per_cm2": {"W": 7.26}, "method": "Learned potentials made this structure. NEP89 quenched the two films, and PET-MAD relaxed them, and then, with every mass set to 25 u, melted the middle of the stack at 5000 K, held it at 3200 K for 4.5 ps, cooled it to 1400 K in 9 ps and then to 100 K, and relaxed it. r²SCAN at 500 eV (PAW, Γ point, dipole correction) then relaxed it for up to 12 steps, towards 0.12 eV/Å. Atoms tagged 0 stayed where the potentials put them, and those tagged 2 moved as one body. The undoped stacks' and crystalline oxides' values were calculated beforehand in the DFT code, with the same PAW files. A threshold shift is the vacuum step of a blank, which is the same stack with a layer of HfO₂, less this stack's.", "check_against_measurements": "This method missed its check: for six elements, differences between mean shifts were 0.32 V off, where 0.25 was allowed and predicting no change gives 0.44. That supports a large change's direction, and not its size. The other quantities are unchecked. No measured shift was compared for W.", "limits": "There is no silicon channel, gate metal or fixed charge, and the layer was put at the interface by hand. The potentials have no explicit long-range electrostatics. PET-MAD's energies favour large dipoles more than r²SCAN's do, so it probably exaggerates differences between layers. The slab's free faces can set its gap. The melt's height is fixed by an assumed volume for each oxide, which the added thickness mostly repeats.", "note": "This is one small glass. Its step scatters from glass to glass by 0.6 to 1.2 V, depending on the layer, so only the mean of many is a prediction. A state's shares are as the DFT code divides it among the atoms, and another division would give other shares.", "zero_of_the_shifts": "The blank only adds HfO₂ to HfO₂, which should shift nothing, yet its vacuum step lies 0.26 ± 0.05 V from that of the stack with no layer, for an unknown cause. So the zero of these shifts is unsure by about that much, and those from the blank were mostly more negative than the measured ones. This layer's mean shift is negative from the blank and positive from the stack with no layer, so the calculation doesn't show which way it moves a threshold.", "threshold_shift_of_all_cells_V": {"mean": -0.239, "standard_error": 0.08, "cells": 127, "mean_from_the_stack_with_no_layer": 0.022}, "r2SCAN": {"vacuum_step_hafnia_less_silica_eV": -1.522, "slab_gap_eV": 2.861, "highest_filled_state_shares": {"O": 0.96, "Si": 0.0, "Hf": 0.03, "W": 0.01}, "lowest_empty_state_shares": {"O": 0.37, "Si": 0.0, "Hf": 0.07, "W": 0.56}, "threshold_shift_V": 0.546, "largest_force_left_eV_per_angstrom": 0.119, "dopants": {"W": {"effective_coordination_number": 4.51, "oxygen_bond_angstrom": 1.835, "share_of_its_oxygens_on_Si": 0.21, "share_of_its_oxygens_on_Hf": 0.59}}, "Si_O_Si_bridges": 43, "oxygens_on_one_Si": 10, "O_O_bonds": 0}, "structure_from_the_learned_potentials": {"cell_angstrom": [10.5, 10.5, 31.0], "elements": "O O O O O O Si O Si Si Si O O O O O Si Si Si O O O O O O Si Si Si O O O Si O O O O Si O O O O Si O O O O Si Si O O Si Si O O Si O O O O O Si Si Si Si O O O Si O O O Si O O Hf O O Hf O Hf O O O Hf O Hf O O O O Hf O Hf Hf Hf Hf O O O O O O Hf O O O Hf O Hf O O O O Hf O O Hf Hf O O O Hf O O Hf O Hf O O O Hf Hf O O O Hf Hf O O O O Hf O O O O O O O O W O O O W W O W W O W O O O O O O O W W O O O O O O", "tags": "10111001101101000101001001100010000101111001000010001111001111100101010121112212222122111221211121121122211112112222121221122112211122122111222111111111111111111111111111111111", "positions_angstrom": [[8.071, 2.622, 10.012], [5.072, 6.774, 6.611], [10.316, 1.692, 14.47], [7.897, 4.904, 11.266], [1.258, 7.134, 12.584], [7.881, 7.636, 6.274], [1.552, 8.604, 6.616], [5.447, 9.382, 10.6], [4.144, 5.781, 9.846], [4.148, 9.952, 6.449], [8.761, 8.916, 13.59], [4.522, 7.32, 9.586], [2.979, 3.093, 6.518], [4.16, 9.945, 12.872], [3.766, 5.393, 8.341], [9.77, 1.144, 8.706], [4.413, 2.364, 6.75], [3.978, 9.687, 11.274], [8.202, 1.289, 9.11], [5.423, 4.94, 10.348], [1.189, 4.68, 8.1], [5.832, 3.13, 6.442], [10.27, 8.715, 14.158], [2.469, 7.542, 7.481], [9.342, 5.638, 5.553], [7.494, 6.844, 15.643], [1.12, 7.843, 14.038], [9.357, 4.074, 6.0], [6.7, 7.83, 8.466], [0.802, 9.751, 7.48], [0.952, 6.793, 9.948], [0.252, 5.694, 8.961], [4.373, 0.968, 5.902], [9.897, 6.681, 7.961], [2.63, 5.498, 6.018], [8.907, 8.779, 11.942], [3.447, 0.871, 8.903], [9.389, 3.15, 12.231], [0.21, 9.789, 10.029], [4.829, 9.476, 15.483], [6.755, 7.169, 10.975], [7.42, 2.819, 6.722], [1.883, 1.278, 8.72], [4.693, 0.421, 18.188], [0.444, 3.66, 5.912], [4.423, 2.023, 8.338], [1.805, 4.212, 6.643], [0.62, 0.262, 8.719], [10.074, 8.642, 18.06], [3.784, 10.035, 8.042], [9.432, 7.019, 6.421], [6.34, 7.835, 6.888], [2.801, 8.559, 11.069], [9.993, 4.594, 9.913], [5.931, 8.018, 9.889], [0.958, 6.621, 15.13], [8.34, 2.939, 5.314], [7.462, 1.465, 7.655], [2.142, 10.456, 16.461], [3.574, 0.555, 10.488], [3.985, 8.998, 14.199], [6.509, 5.621, 11.36], [2.001, 7.128, 11.144], [3.541, 6.37, 7.066], [8.438, 3.956, 7.398], [8.034, 10.424, 10.002], [2.795, 9.296, 5.744], [8.912, 3.786, 10.798], [5.598, 9.187, 6.324], [9.703, 0.732, 11.903], [0.24, 7.899, 5.877], [9.351, 9.984, 10.935], [7.792, 3.118, 23.668], [9.594, 0.227, 19.921], [4.633, 6.793, 17.821], [6.477, 7.64, 16.669], [7.792, 10.119, 23.669], [3.954, 1.364, 24.165], [7.599, 3.415, 17.132], [1.288, 6.613, 25.261], [7.836, 1.366, 25.626], [10.32, 6.615, 23.867], [10.319, 3.115, 23.869], [6.155, 9.697, 17.07], [2.583, 4.864, 25.637], [1.288, 3.113, 25.261], [10.267, 4.851, 17.912], [4.138, 6.243, 15.983], [9.653, 3.238, 20.078], [7.835, 4.866, 25.624], [6.543, 3.113, 25.255], [6.059, 5.822, 18.784], [9.206, 4.864, 24.153], [5.034, 4.991, 20.215], [2.513, 3.222, 21.458], [4.991, 1.162, 20.288], [0.142, 1.364, 25.681], [3.731, 4.922, 21.94], [6.843, 1.711, 20.7], [5.396, 1.363, 25.686], [2.456, 1.77, 18.233], [3.862, 6.876, 20.088], [1.289, 10.113, 25.261], [0.142, 4.865, 25.683], [2.542, 6.617, 23.679], [9.208, 6.078, 20.013], [8.16, 3.12, 21.479], [3.293, 8.452, 17.809], [2.162, 10.094, 21.535], [10.318, 10.113, 23.87], [6.587, 5.488, 15.26], [3.734, 8.341, 22.083], [5.066, 10.114, 23.874], [6.542, 6.612, 25.254], [2.583, 1.367, 25.638], [5.395, 8.362, 25.686], [3.077, 3.502, 17.422], [9.206, 1.364, 24.154], [8.982, 1.35, 22.114], [2.541, 3.118, 23.678], [7.793, 6.617, 23.668], [7.995, 6.459, 21.566], [1.338, 6.38, 19.591], [2.583, 8.366, 25.635], [3.955, 8.363, 24.164], [1.232, 8.377, 21.594], [2.252, 6.676, 21.489], [5.396, 4.863, 25.686], [7.835, 8.365, 25.623], [3.692, 5.034, 18.431], [0.554, 1.695, 19.316], [8.108, 10.282, 21.204], [0.141, 8.362, 25.683], [5.067, 3.113, 23.874], [1.343, 1.486, 21.262], [6.543, 10.112, 25.255], [9.206, 8.363, 24.153], [7.464, 10.018, 18.96], [3.812, 1.372, 21.972], [6.752, 4.594, 21.159], [5.067, 6.613, 23.872], [3.954, 4.863, 24.165], [2.541, 10.12, 23.679], [5.51, 8.472, 18.897], [8.257, 10.465, 13.827], [1.63, 4.293, 16.369], [1.158, 4.884, 21.555], [6.105, 7.142, 21.316], [3.715, 4.617, 13.924], [3.022, 5.845, 11.012], [9.145, 10.074, 18.026], [9.83, 4.263, 14.912], [1.574, 3.575, 19.517], [5.955, 5.499, 12.838], [0.161, 5.046, 19.676], [9.025, 1.688, 13.4], [6.027, 9.856, 21.231], [5.022, 8.419, 20.643], [2.842, 10.206, 17.985], [3.723, 9.926, 20.234], [6.567, 2.831, 15.915], [10.106, 1.09, 17.604], [8.943, 6.388, 16.227], [2.394, 8.737, 14.428], [8.652, 8.393, 21.842], [7.792, 7.804, 14.311], [4.477, 7.504, 13.648], [4.799, 3.31, 16.29], [4.844, 5.819, 14.326], [0.041, 5.299, 16.032], [9.044, 4.852, 22.166], [8.104, 9.79, 16.532], [6.404, 1.144, 16.321], [1.507, 10.231, 19.293], [7.518, 2.581, 14.287], [4.264, 3.053, 20.089]]}, "structure_after_r2SCAN": {"cell_angstrom": [10.5, 10.5, 31.0], "elements": "O O O O O O Si O Si Si Si O O O O O Si Si Si O O O O O O Si Si Si O O O Si O O O O Si O O O O Si O O O O Si Si O O Si Si O O Si O O O O O Si Si Si Si O O O Si O O O Si O O Hf O O Hf O Hf O O O Hf O Hf O O O O Hf O Hf Hf Hf Hf O O O O O O Hf O O O Hf O Hf O O O O Hf O O Hf Hf O O O Hf O O Hf O Hf O O O Hf Hf O O O Hf Hf O O O O Hf O O O O O O O O W O O O W W O W W O W O O O O O O O W W O O O O O O", "tags": "10111001101101000101001001100010000101111001000010001111001111100101010121112212222122111221211121121122211112112222121221122112211122122111222111111111111111111111111111111111", "positions_angstrom": [[8.069, 2.621, 10.01], [5.072, 6.774, 6.611], [10.401, 1.711, 14.393], [7.919, 4.935, 11.2], [1.283, 7.226, 12.564], [7.881, 7.636, 6.274], [1.552, 8.604, 6.616], [5.458, 9.416, 10.547], [4.149, 5.801, 9.838], [4.148, 9.952, 6.449], [8.83, 8.982, 13.546], [4.522, 7.338, 9.557], [2.979, 3.093, 6.518], [4.238, 10.024, 12.818], [3.766, 5.393, 8.341], [9.77, 1.144, 8.706], [4.413, 2.364, 6.75], [4.004, 9.728, 11.24], [8.202, 1.289, 9.11], [5.433, 4.963, 10.327], [1.189, 4.68, 8.1], [5.832, 3.13, 6.442], [10.35, 8.854, 14.116], [2.469, 7.542, 7.481], [9.342, 5.638, 5.553], [7.592, 6.88, 15.561], [1.193, 7.971, 14.0], [9.357, 4.074, 6.0], [6.7, 7.83, 8.466], [0.802, 9.751, 7.48], [0.962, 6.798, 9.942], [0.252, 5.694, 8.961], [4.373, 0.968, 5.902], [9.897, 6.681, 7.961], [2.63, 5.498, 6.018], [8.959, 8.801, 11.912], [3.447, 0.871, 8.903], [9.438, 3.193, 12.192], [0.232, 9.781, 10.013], [4.964, 9.595, 15.389], [6.727, 7.193, 10.992], [7.42, 2.819, 6.722], [1.883, 1.278, 8.72], [4.89, 0.583, 18.026], [0.444, 3.66, 5.912], [4.423, 2.023, 8.338], [1.805, 4.212, 6.643], [0.62, 0.262, 8.719], [10.306, 8.817, 17.883], [3.784, 10.035, 8.042], [9.432, 7.019, 6.421], [6.34, 7.835, 6.888], [2.828, 8.601, 11.044], [10.013, 4.582, 9.893], [5.929, 8.031, 9.878], [1.054, 6.775, 15.116], [8.34, 2.939, 5.314], [7.462, 1.465, 7.655], [2.33, 10.636, 16.315], [3.587, 0.599, 10.486], [4.087, 9.084, 14.138], [6.527, 5.629, 11.335], [2.018, 7.174, 11.121], [3.541, 6.37, 7.066], [8.438, 3.956, 7.398], [8.042, 10.419, 9.991], [2.795, 9.296, 5.744], [8.922, 3.793, 10.767], [5.598, 9.187, 6.324], [9.739, 0.778, 11.839], [0.24, 7.899, 5.877], [9.377, 10.008, 10.908], [7.966, 3.306, 23.468], [9.797, 0.398, 19.734], [4.814, 6.975, 17.7], [6.6, 7.756, 16.541], [7.965, 10.308, 23.468], [4.127, 1.553, 23.965], [7.752, 3.607, 17.075], [1.462, 6.802, 25.06], [8.009, 1.555, 25.425], [10.494, 6.804, 23.666], [10.493, 3.304, 23.668], [6.338, 9.85, 16.932], [2.756, 5.052, 25.436], [1.462, 3.302, 25.061], [10.404, 4.948, 17.817], [4.225, 6.357, 15.912], [9.865, 3.407, 19.936], [8.009, 5.054, 25.423], [6.716, 3.301, 25.055], [6.27, 6.056, 18.69], [9.379, 5.053, 23.953], [5.226, 5.182, 20.071], [2.709, 3.381, 21.26], [5.183, 1.351, 20.077], [0.316, 1.552, 25.481], [3.893, 5.119, 21.751], [7.036, 1.904, 20.468], [5.569, 1.551, 25.486], [2.67, 1.898, 18.151], [4.04, 7.086, 19.92], [1.462, 10.301, 25.061], [0.315, 5.054, 25.482], [2.715, 6.806, 23.479], [9.364, 6.313, 19.791], [8.334, 3.295, 21.299], [3.468, 8.618, 17.67], [2.332, 10.271, 21.335], [10.492, 10.302, 23.67], [6.664, 5.531, 15.22], [3.893, 8.544, 21.9], [5.24, 10.302, 23.673], [6.716, 6.801, 25.054], [2.756, 1.556, 25.437], [5.569, 8.551, 25.486], [3.212, 3.686, 17.386], [9.379, 1.553, 23.953], [9.151, 1.528, 21.917], [2.714, 3.307, 23.478], [7.966, 6.806, 23.468], [8.157, 6.647, 21.358], [1.492, 6.546, 19.418], [2.757, 8.555, 25.435], [4.128, 8.552, 23.963], [1.405, 8.552, 21.416], [2.426, 6.859, 21.3], [5.569, 5.052, 25.486], [8.008, 8.554, 25.422], [3.911, 5.222, 18.331], [0.738, 1.865, 19.142], [8.289, 10.46, 20.996], [0.315, 8.551, 25.483], [5.24, 3.302, 23.673], [1.518, 1.68, 21.091], [6.716, 10.301, 25.055], [9.38, 8.552, 23.952], [7.682, 10.158, 18.81], [3.99, 1.558, 21.772], [6.937, 4.782, 21.022], [5.24, 6.801, 23.671], [4.127, 5.052, 23.964], [2.714, 10.308, 23.479], [5.713, 8.665, 18.741], [8.279, 10.523, 13.763], [1.783, 4.448, 16.3], [1.33, 5.043, 21.373], [6.269, 7.354, 21.179], [3.651, 4.794, 13.846], [3.044, 5.894, 11.017], [9.357, 10.231, 17.849], [10.036, 4.36, 14.776], [1.79, 3.762, 19.308], [6.01, 5.466, 12.825], [0.3, 5.224, 19.571], [9.087, 1.731, 13.352], [6.207, 10.057, 21.051], [5.192, 8.622, 20.479], [3.028, 10.372, 17.836], [3.91, 10.112, 20.05], [6.717, 3.028, 15.857], [10.31, 1.255, 17.43], [9.034, 6.421, 16.153], [2.498, 8.827, 14.373], [8.822, 8.579, 21.647], [7.894, 7.834, 14.234], [4.589, 7.589, 13.582], [4.944, 3.469, 16.236], [4.878, 5.89, 14.262], [0.171, 5.397, 15.94], [9.243, 5.048, 21.952], [8.287, 9.906, 16.388], [6.603, 1.328, 16.269], [1.688, 10.388, 19.151], [7.638, 2.706, 14.227], [4.46, 3.236, 19.91]]}, "run_times": ["melt and quench of 2 cells with the learned potential PET-MAD, 64 runs (176 atoms): 2,266 to 5,828 s each on 4 vCPUs (AMD EPYC, Intel Xeon).", "r²SCAN relaxation, 126 runs (176 atoms): 113 to 816 s each on 16 vCPUs (AMD EPYC, Intel Xeon).", "HSE06 single point, 4 runs (176 atoms): 574 to 992 s each on 16 vCPUs (AMD EPYC, Intel Xeon).", "r²SCAN relaxation (176 atoms): 554 s on 16 vCPUs (AMD EPYC)."]}